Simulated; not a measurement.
{"formula": "Pr2Pd2O7", "space_group": "Fd-3m", "property": "refractive index and optical absorption", "method": {"name": "r²SCAN by independent particles, moved to HSE06's gap, without excitons, local fields, phonons or spin–orbit coupling", "program": "our DFT code", "known_error": "We have no test with 4f electrons held in the core, and in our tests on 54 other crystals with direct gaps over 1.2 eV, it missed the refractive index measured below the gap by 3% on average."}, "notes": ["The onsets share the error of HSE06's gap. We have no test on such crystals, and in our tests on nine compounds of Pd, Pt or Ir without moments, none an oxide, fluoride or chloride, HSE06 missed the measured gap by 0.3 eV on average, either way.", "Coordinates of k are in the reciprocal axes of the conventional cell.", "The remaining notes are on the crystal's structure and ground state.", "Pr is calculated as trivalent, with its 4f electrons held in the core, so their moment and levels are left out. Its PAW file is pslibrary's, regenerated with an added f projector that was set by agreement with VASP.", "Pr's filled 4f level can really lie above the anions' bands, and narrow the gap greatly."], "caution": "Some of these results are doubtful; see the notes after them.", "structure": {"origin_choice": 2, "cell": {"a": 10.453}, "sites": [["Pr", "16c", 0, 0, 0], ["Pd", "16d", 0.5, 0.5, 0.5], ["O", "8a", 0.125, 0.125, 0.125], ["O", "48f", 0.4187, 0.125, 0.125]], "relaxed_in": "r²SCAN", "starting_structure": "a calculated one from the Alexandria database"}, "values": {"refractive_index_at_long_wavelengths": 2.64, "electronic_permittivity": 6.96, "refractive_index_at_589_nm": 2.88, "abbe_number": null, "onset_of_direct_absorption_at_1_per_μm_eV": 2.79, "onset_above_band_gap_eV": 0.66, "onset_of_direct_absorption_at_10_per_μm_eV": 3.13, "direct_absorption_at_589_nm_per_μm": 0, "efficiency_of_an_ideal_solar_cell_0.5_μm_thick_by_direct_absorption_percent": 5.8}, "ground_state": {"method": "r²SCAN", "program": "our DFT code", "energy_above_hull_meV_per_atom": 0, "magnetic_order_without_4f_moments": "none"}, "notes_on_the_results": {"notes": ["Every transition is moved up by 1.32 eV, which makes the least direct gap 2.62 eV, as in HSE06. The band gap in HSE06 is 2.12 eV, and without phonons nothing is absorbed between the two.", "The transition across r²SCAN's least direct gap, at a point near k = (0.44, 0, 0), is forbidden or nearly so: its Kane energy 2|p|²/m is under 0.01 eV. The first transition at that point whose mean Kane energy is 1 eV or more lies 1.24 eV higher.", "Up to 10 eV, the mean ε₂, smoothed by 0.1 eV, has peaks of 14 at 3.8 eV and 3.0 at 8.8 eV.", "The index rises by 0.2550 from 656 to 486 nm, for an Abbe number of 7.4, which doesn't count, since the crystal absorbs at or near those wavelengths.", "Sunlight (AM1.5G) offers 12.0 mA/cm² above the band gap of 2.12 eV, of which a film 500 nm thick on a mirror, with no reflection at its front, absorbs 3.5 by direct transitions. With only the radiative loss of a perfect absorber with that gap, a film's efficiency would be 5.8%. With so indirect a gap a real film also absorbs with a phonon's help, as silicon does, and could be far more efficient. That is as uncertain as the absorption near the edge.", "The shift exceeds the gap that it corrects, so the strength of the absorption near the edge is uncertain. The 4f electrons of Pr are held in the core, so every transition from or to them is missing, and the real crystal can absorb light below these onsets.", "The remaining notes are on the crystal's structure and ground state.", "In our tests on compounds of Rh, Ir, Pd, Pt or Au with oxygen or a halogen, so narrow a gap in r²SCAN was typically 45 to 65% narrower than HSE06's, which may itself be too wide."]}, "run_times": {"this_property": ["Our DFT code, HSE06 single point with band energies (22 atoms, 4×4×4 k-mesh, bands at 1 k-point): 1.9 min on 16 vCPUs (Intel Xeon).", "Our DFT code, r²SCAN single point with independent-particle optics, 2 runs (22 atoms, 5×5×5 k-mesh): 29 s (1 k-point for the optics, 69 empty bands) and 5.9 min (103 empty bands, k·p interpolation between the k-points) on 4 vCPUs (Intel Xeon).", "Together these used 56 vCPU-minutes."]}}